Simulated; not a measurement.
{"formula": "CoNi2InC", "space_group": "P4/mmm", "property": "band gap", "method": {"name": "HSE06, without phonons or spin–orbit coupling", "program": "dft", "known_error": "In our tests HSE06 closed several narrow gaps, of up to 0.3 eV, and an optical one of 0.75 eV. A zero can also be false where the real crystal has a lower symmetry."}, "notes": ["The remaining notes are on the crystal's structure and ground state.", "r²SCAN puts the magnetic metals Cr, Fe and Co too low in energy beside many of their compounds, so one that has been made can seem unstable, most of all where that element is among its competing phases.", "r²SCAN can give a metal moments that are too large, or that the real one lacks, and can choose the wrong order."], "values": {"band_gap_eV": 0.0}, "structure": {"cell": {"a": 3.857, "c": 3.796}, "sites": [["Co", "1a", 0, 0, 0], ["Ni", "2e", 0, 0.5, 0.5], ["In", "1c", 0.5, 0.5, 0], ["C", "1b", 0, 0, 0.5]], "relaxed_in": "r²SCAN", "starting_structure": "a calculated one from the Alexandria database"}, "ground_state": {"method": "r²SCAN", "program": "dft", "energy_above_hull_meV_per_atom": 98, "band_gap_eV": 0.0, "magnetic_order": "ferromagnetic"}, "notes_on_the_results": {"notes": ["Neither spin has a gap at the Fermi level in HSE06."]}, "run_times": {"this_property": ["HSE06 single point with band energies (5 atoms, 250 k-points, bands at 9 k-points, spin-polarised): 24 s on 16 vCPUs (AMD EPYC).", "HSE06 single point (5 atoms, 250 k-points, spin-polarised): 16 s on 16 vCPUs (AMD EPYC).", "Together these used 11 vCPU-minutes."]}}